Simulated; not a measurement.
{"formula": "BaMgAl2Si", "space_group": "Imm2", "property": "plasma frequency and Fermi velocity", "method": {"name": "r²SCAN", "program": "The DFT code and BoltzTraP2 26.3.1", "known_error": "In our tests on 28 metals, its plasma frequencies missed the measured ones by 13% in the median and were mostly too high, most of all in the magnets Fe and FeSn, at 1.7 and 2.6 times the measured."}, "notes": ["BoltzTraP2 interpolated the bands from 5267 irreducible k-points. The sums over the Fermi surface are at 300 K, without spin–orbit coupling. The plasma frequency is Drude's, unscreened. All electrons are taken to have one mean free path λ, which isn't calculated. Correlations that make electrons heavier are left out."], "values": {"plasma_frequency_eV": 2.48, "rms_fermi_velocity_1e5_m_per_s": 4.88, "resistivity_times_mean_free_path_1e-16_ohm_m2": 42.6, "lowest_plasma_frequency_eV": 1.89, "highest_plasma_frequency_eV": 3.13, "resistivity_times_mean_free_path_along_best_axis_1e-16_ohm_m2": 29.1, "resistivity_times_mean_free_path_along_worst_axis_1e-16_ohm_m2": 62.1}, "structure": {"cell": {"a": 4.601, "b": 4.628, "c": 11.124}, "sites": [["Ba", "2a", 0, 0, 0], ["Mg", "2b", 0, 0.5, 0.2574], ["Al", "2a", 0, 0, 0.6178], ["Al", "2b", 0, 0.5, 0.753], ["Si", "2a", 0, 0, 0.388]], "relaxed_in": "r²SCAN", "starting_structure": "a calculated one from the Alexandria database"}, "ground_state": {"method": "r²SCAN", "program": "dft", "energy_above_hull_meV_per_atom": 48, "magnetic_order": "none"}, "notes_on_the_results": {"notes": ["The plasma frequency is 3.13 eV along a, 2.26 along b and 1.89 along c, with a root mean square of 2.48. On their own k-mesh, these sums have 0.23 states per eV and atom at the Fermi level.", "The resistivity times λ is 29.1 × 10⁻¹⁶ Ω m² along a, 50.0 along b and 62.1 along c, with a harmonic mean of 42.6."]}, "run_times": {"this_property": ["r²SCAN single point with band energies, 6 runs (5 atoms, 432 k-points): from 12 s (bands at 110 k-points) to 23 s (bands at 320 k-points) on 4 vCPUs (AMD EPYC), summing to 1.9 min.", "r²SCAN single point with band energies, 4 runs (5 atoms, 432 k-points): from 11 s (bands at 724 k-points) to 25 s (bands at 2,633 k-points) on 16 vCPUs (AMD EPYC), summing to 72 s.", "BoltzTraP2, band interpolation and Boltzmann transport, 4 runs (5 atoms, 4 bands): from 5 s (110 irreducible k-points) to 16 s (1,805 irreducible k-points) on 4 vCPUs (Intel Xeon), summing to 31 s.", "BoltzTraP2, band interpolation and Boltzmann transport (5 atoms, 4 bands, 5,267 irreducible k-points): 90 s on 32 vCPUs (AMD EPYC).", "Together these used 77 vCPU-minutes."]}}